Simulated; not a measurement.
{"formula": "ZrAuIn", "space_group": "F-43m", "property": "point defect", "of": {"defect": "interstitial H"}, "method": {"name": "DD-RSH-CAM supercell at one k-point, with the atoms held where r²SCAN left them after a search in PBEsol, and corrected for its size", "program": "VASP 6.6.1, with our DFT code for the band gap and the permittivities, and pydefect 0.10.1 for the correction", "known_error": "Hydrogen's levels were 0.13 eV from measured ones on average in eight semiconductors."}, "notes": ["Charges from +1 to −1 were calculated, in a supercell of 48 atoms whose images lie 11.2 Å apart. There, at one mean-value k-point, away from Γ, VASP relaxed nine defect structures with PBEsol, and then, with r²SCAN, the best at each charge that the defect held. A relaxation stops, often at its first step in the second functional, once it is predicted to gain under 4 meV more in the first or 8 meV in the second, and that gain is counted. One that runs out of steps may have up to 50 meV left. The size correction (after Kumagai and Oba) uses a static permittivity of 24.", "Only its likeliest places were calculated, so a lower one may have been missed. Only the nearest neighbours are listed, so longer bonds may be left out.", "The remaining notes are on the crystal's structure and ground state.", "In an intermetallic compound, boride, carbide or silicide of a transition metal, the gap in r²SCAN can be too wide as well as too narrow.", "With spin–orbit coupling a gap in r²SCAN is usually too narrow, so it needn't be nearer the real one than the gap without."], "caution": "Some of these results are doubtful; see the notes after them.", "values": {"host_band_gap_eV": 0.49, "stable_charges": [1, -1], "further_charges_may_be_stable": true, "transition_levels": [{"charges": "+1/-1", "above_valence_band_eV": 0.44, "below_conduction_band_eV": 0.05}]}, "structure": {"cell": {"a": 6.467}, "sites": [["Zr", "4a", 0, 0, 0], ["Au", "4c", 0.25, 0.25, 0.25], ["In", "4b", 0.5, 0.5, 0.5]], "relaxed_in": "r²SCAN", "starting_structure": "a calculated one from the Materials Project"}, "ground_state": {"method": "r²SCAN", "program": "our DFT code", "energy_above_hull_meV_per_atom": 0, "magnetic_order": "none"}, "notes_on_the_results": {"notes": ["VASP then ran DD-RSH-CAM on three of the defect's structures and on the perfect cell, with the atoms held. Those are the states that were stable in r²SCAN or might become so, and the hybrid hasn't tested any other charge. The valence-band top is the perfect cell's highest level, moved by r²SCAN's step from its k-point to the true top, and the gap of 0.5 eV is DD-RSH-CAM's by our DFT code. These values leave out spin–orbit coupling, which narrows the ground state's gap by 0.12 eV. DD-RSH-CAM's share of exact exchange falls from 100% at short range to 5% at long range, which is the inverse of the crystal's electronic permittivity, and is half way between at 0.4 Å. Where a band edge is made of d levels whose shell isn't full, DD-RSH-CAM's gap can be far too wide: by 1 to 3 eV in the monoxides from MnO to NiO (Liu et al., 2020, J. Phys.: Condens. Matter 32, 015502). In our tests it is 0.7 eV too wide in TiO₂, whose shell is empty, and in LiCoO₂, whose cobalt has no moment, it is 6.5 eV where HSE06 gives 4.2.", "As the Fermi level rises through the gap, the defect's charge goes from +1 to −1. (+1/−1) lies 0.44 eV above the valence-band top and 0.05 eV below the conduction-band bottom. It takes more than one electron at once, but there the charge 0 lies 0.04 eV higher by a hydrogen-like estimate, so near that a negative U isn't shown.", "Counting from the valence-band top, the study from r²SCAN's energies, in HSE06's gap of 0.7 eV, has (+1/0) shallow, under 0.01 eV from the conduction-band bottom by a hydrogen-like model.", "At a charge of +1, it has 1 Au at 1.81 Å. At a charge of −1, it has 4 Zr at 2.56 to 2.77 Å and 4 In at 2.78 to 2.96 Å.", "In DD-RSH-CAM some of the charge is in a band at a charge of 0, so that state is left out.", "These further numbers aren't settled. A state at a charge of 0 isn't counted, since some of the charge is in a band. If it is counted, then by DD-RSH-CAM's own states, at +1, 0 and −1, (+1/0) lies 0.10 eV below the conduction-band bottom. The energy of so spread an electron depends on the cell. At its one k-point, the perfect crystal's lowest empty level lies 0.11 eV above the conduction-band bottom, and the electron gains up to 0.09 eV by exchange with itself.", "A charge of 0 came out stable in r²SCAN, and here its energy is only an estimate, so the level that skips it may be false.", "The level (+1/−1) lies so near the conduction-band bottom that the charge −1 may not be stable."]}, "run_times": {"this_property": ["Our DFT code, r²SCAN DFPT permittivity and Born charges with their ground state (3 atoms, 8×8×8 k-mesh, further k-points of its own for the field's response): 17 s on 4 vCPUs (AMD EPYC).", "Our DFT code, RPA@r²SCAN dielectric matrix at one q-point with its ground state (3 atoms, 2×2×2 k-mesh, 607 empty bands, 150 eV screening cutoff): 9 s on 4 vCPUs (Intel Xeon).", "Our DFT code, DD-RSH-CAM single point (3 atoms, 6×6×6 k-mesh): 16 s on 16 vCPUs (Intel Xeon).", "Our DFT code, DD-RSH-CAM's screened stand-in single point with band energies (3 atoms, 6×6×6 k-mesh, bands at 1 k-point): 23 s on 16 vCPUs (Intel Xeon).", "Our DFT code, r²SCAN single point (3 atoms, 5×5×5 k-mesh): 4 s on 4 vCPUs (AMD EPYC).", "Our DFT code, HSE06 single point with band energies (3 atoms, 6×6×6 k-mesh, bands at 1 k-point): 14 s on 16 vCPUs (AMD EPYC).", "Our DFT code, r²SCAN single point with band energies (3 atoms, 7×7×7 k-mesh, bands at 4 k-points): 5 s on 4 vCPUs (AMD EPYC).", "Our DFT code, r²SCAN DFPT Γ-point phonons, permittivity and Born charges with their ground state (3 atoms, 8×8×8 k-mesh, further k-points of its own for the field's response): 15 s on 4 vCPUs (Intel Xeon 6975P-C).", "pydefect, finite-size charge corrections, 11 runs: 2 s each on 4 vCPUs (AMD EPYC), summing to 22 s.", "Its runs, timed or not, include those on the perfect crystal, and the semilocal search for the defect's structures."]}}